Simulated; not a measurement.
{"formula": "LaSc(BO3)2", "space_group": "R-3", "property": "effective masses", "method": {"name": "r²SCAN without spin–orbit coupling or phonons, as the bare bands' conductivity masses, averaged over each edge's carriers at 300 K", "program": "The DFT code and BoltzTraP2 26.3.1"}, "notes": ["A carrier's mass is the harmonic mean over directions.", "The distance to the next band is the least at one k-point, among the states within 0.1 eV of the edge.", "Coordinates of k are in the reciprocal axes of the conventional cell.", "The remaining notes are on the crystal's structure and ground state.", "The gap in r²SCAN is typically 20 to 30% too narrow, by our tests."], "caution": "Some of these results are doubtful; see the notes after them.", "structure": {"cell": {"a": 4.978, "c": 16.524}, "sites": [["La", "3a", 0, 0, 0], ["Sc", "3b", 0, 0, 0.5], ["B", "6c", 0, 0, 0.2413], ["O", "18f", 0.0379, 0.4145, 0.9101]], "relaxed_in": "r²SCAN", "starting_structure": "a calculated one, made by putting other elements into a structure from the Materials Project or the Crystallography Open Database and relaxing it with the learned potential PET-OMat"}, "values": {"electron_mass_mₑ": 8.2, "electron_masses_by_direction_mₑ": {"in the ab plane": 6.7, "along c": 15}, "electron_density_of_states_mass_mₑ": 19, "effective_density_of_conduction_states_at_300_K_per_cm3": 2e+21, "conduction_bottom_at": "zone-boundary point k = (0.5, 0, 0.5)", "distance_to_the_next_conduction_band_eV": 0.01, "hole_mass_mₑ": 2.8, "hole_masses_by_direction_mₑ": {"in the ab plane": 2.6, "along c": 3.2}, "hole_density_of_states_mass_mₑ": 5.8, "effective_density_of_valence_states_at_300_K_per_cm3": 3.5e+20, "valence_top_at": "zone-boundary point k = (0, 0.5, 1)", "distance_to_the_next_valence_band_eV": 0.19}, "ground_state": {"method": "r²SCAN", "program": "dft", "energy_above_hull_meV_per_atom": 16, "magnetic_order": "none"}, "notes_on_the_results": {"notes": ["HSE06 puts the conduction bottom at zone-boundary point k = (0, 0.5, 1), so the electrons' masses may differ from these."], "on_the_method": {"known_error": "We have no test on bands as narrow as its electrons', whose masses depend strongly on the functional, and whose real carriers often hop as small polarons, while in our tests the holes' masses of nine semiconductors were 13% off HSE06's."}}, "run_times": {"this_property": ["r²SCAN single point with band energies (10 atoms, 81 k-points, bands at 114 k-points): 8 s on 4 vCPUs (AMD EPYC).", "r²SCAN single point with band energies, 4 runs (10 atoms, 81 k-points): from 9 s (bands at 295 k-points) to 12 s (bands at 201 k-points) on 16 vCPUs (AMD EPYC), summing to 42 s.", "BoltzTraP2, band interpolation and Boltzmann transport (10 atoms, 12 bands, 570 irreducible k-points): 15 s on 4 vCPUs (Intel Xeon).", "Together these used 13 vCPU-minutes."]}}